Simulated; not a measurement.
{"formula": "CsTmZnTe3", "space_group": "Cmcm", "property": "point defect", "of": {"defect": "V on Zn's site"}, "method": {"name": "HSE06 supercell at one k-point, with the atoms held where r²SCAN+rVV10 left them after a search in PBEsol, and corrected for its size", "program": "VASP 6.6.1, with our DFT code for the band gap and the permittivities, and pydefect 0.10.1 for the correction", "known_error": "Twelve levels of V to Ni in five semiconductors, none an oxide or halide, lay 0.2 eV too near the valence band on average and up to 0.75."}, "notes": ["Charges from +3 to −3 were calculated, in a supercell of 48 atoms whose images lie 10.6 Å apart. There, at one mean-value k-point, away from Γ, VASP relaxed 40 defect structures with PBEsol, and then, with r²SCAN+rVV10, the best at each charge that the defect held. A relaxation stops, often at its first step in the second functional, once it is predicted to gain under 4 meV more in the first or 8 meV in the second, and that gain is counted. One that runs out of steps may have up to 50 meV left. The size correction (after Kumagai and Oba) uses a static permittivity of 7.1 to 13.5 by axis.", "Where V has a partly filled d or f shell, its levels are less sure, since its structures and spins come from semilocal functionals, and a hybrid too can misplace such a shell.", "Only the nearest neighbours are listed, so longer bonds may be left out.", "The remaining notes are on the crystal's structure and ground state.", "Tm is calculated as trivalent, with its 4f electrons held in the core, so their moment and levels are left out. Its PAW file is pslibrary's, regenerated with an added f projector that was set by agreement with VASP.", "Tm's empty 4f level may really lie below the conduction band, and narrow the gap.", "The gap in r²SCAN+rVV10 is typically 20 to 30% too narrow, by our tests.", "With spin–orbit coupling a gap in r²SCAN+rVV10 is usually too narrow, so it needn't be nearer the real one than the gap without.", "The ground state's values with spin–orbit coupling are our DFT code's without it, plus the changes that VASP finds in r²SCAN, since our DFT code can't add it with our PAW files that hold 4f electrons in the core."], "caution": "The crystal's structure or ground state is in some doubt; see the notes after the results.", "structure": {"cell": {"a": 4.346, "b": 16.742, "c": 11.509}, "sites": [["Cs", "4c", 0, 0.2549, 0.25], ["Tm", "4a", 0, 0, 0], ["Zn", "4c", 0, 0.5401, 0.25], ["Te", "4c", 0, 0.9419, 0.25], ["Te", "8f", 0, 0.3784, 0.5547]], "relaxed_in": "r²SCAN+rVV10", "starting_structure": "a measured one from the Crystallography Open Database"}, "values": {"host_band_gap_eV": 2.09, "stable_charges": [1, 0, -1], "transition_levels": [{"charges": "+1/0", "above_valence_band_eV": 0.48, "below_conduction_band_eV": 1.61}, {"charges": "0/-1", "above_valence_band_eV": 1.65, "below_conduction_band_eV": 0.44}]}, "ground_state": {"method": "r²SCAN+rVV10", "program": "our DFT code", "energy_above_hull_meV_per_atom": 0, "magnetic_order_without_4f_moments": "none"}, "notes_on_the_results": {"notes": ["VASP then ran HSE06 on six of the defect's structures and on the perfect cell, with the atoms held. Those are the states that were stable in r²SCAN or might become so, with any other spin that lay lowest in PBEsol but that neither of the two could hold, and the hybrid hasn't tested any other charge. The valence-band top is the perfect cell's highest level, moved by r²SCAN's step from its k-point to the true top, and the gap of 2.1 eV is HSE06's by our DFT code. These values leave out spin–orbit coupling, which narrows the ground state's gap by 0.24 eV. The 4f electrons of Tm are held in the core, so any band edge, level or trapping that they would bring is left out.", "As the Fermi level rises through the gap, the defect's charge goes from +1 to 0, then −1. (+1/0) lies 0.48 eV above the valence-band top and 1.61 eV below the conduction-band bottom. (0/−1) lies 1.65 eV above the valence-band top and 0.44 eV below the conduction-band bottom.", "Counting from the valence-band top, the study from r²SCAN+rVV10's energies, in the same gap, has (+1/0) at 0.64 eV; (0/−1) at 1.55 eV.", "At a charge of +1, with two unpaired electrons and 91% of the atoms' spin on one V, it has 4 Te at 2.63 to 2.67 Å, where Zn had 4 Te at 2.63 to 2.72 Å. At a charge of 0, with three unpaired electrons and 94% of the atoms' spin on one V, it has 4 Te at 2.71 to 2.77 Å, where Zn had 4 Te at 2.63 to 2.72 Å. At a charge of −1, with four unpaired electrons and 88% of the atoms' spin on one V, it has 4 Te at 2.78 Å, where Zn had 4 Te at 2.63 to 2.72 Å.", "In HSE06 some of the charge is in a band at a charge of −3, so that state is left out.", "The remaining notes are on the crystal's structure and ground state.", "The ground state's band edges weren't searched for again with spin–orbit coupling, so its gap with that may be too wide."]}, "run_times": {"this_property": ["Our DFT code, r²SCAN single point, 2 runs (12 atoms): 7 s (24 k-points) and 13 s (120 k-points) on 4 vCPUs (AMD EPYC).", "Our DFT code, r²SCAN single point with band energies (12 atoms, 24 k-points, bands at 49 k-points): 9 s on 16 vCPUs (Intel Xeon).", "Our DFT code, r²SCAN single point with band energies, 2 runs (12 atoms): 7 s (24 k-points, bands at 8 k-points) and 18 s (81 k-points, bands at 4 k-points) on 4 vCPUs.", "Our DFT code, HSE06 single point with band energies (12 atoms, 24 k-points, bands at 1 k-point): 2.1 min on 16 vCPUs (Intel Xeon).", "Our DFT code, r²SCAN DFPT Γ-point phonons, permittivity and Born charges with their ground state (12 atoms, 48 k-points, 768-point k-mesh for the field's response in a reduced basis): 4.2 min on one H100 GPU.", "pydefect, finite-size charge corrections, 47 runs: 1 to 4 s each on 4 vCPUs, summing to 1.8 min.", "Its runs, timed or not, include those on the perfect crystal, and the semilocal search for the defect's structures."]}}